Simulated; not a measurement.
{"formula": "La2Ce3PuN6", "space_group": "C2/m", "property": "band gap", "method": {"name": "HSE06, without phonons or spin–orbit coupling", "program": "dft", "known_error": "In our tests HSE06 left no gap in two magnets that are measured to have one of about 1 eV or more."}, "notes": ["The calculation keeps the crystal's symmetry, so it could miss a gap that needs orbitals or charges to order, or atoms to pair.", "The remaining notes are on the crystal's structure and ground state.", "r²SCAN leaves the 4f electron of trivalent Ce at the Fermi level, which can make an insulator a metal. A partly filled 4f shell has several states in r²SCAN, and a calculation can end in one that is up to 0.1 eV per atom above the lowest.", "A partly filled 5f shell has several states in r²SCAN, and a calculation can end in one that is up to 0.1 eV per atom above the lowest, with another gap and another ranking of the magnetic orders. In our tests, r²SCAN's volumes for metals with moments on plutonium ran from 6% too small to 10% too large.", "The ground state's moments on plutonium are the spins alone, without the orbital moments that spin–orbit coupling brings. The real moments on plutonium, and their order, may be quite different, and in many such metals they vanish.", "DFT can miss strong correlation in the 5f bands of plutonium, so the real states at the Fermi level may be quite different.", "r²SCAN can give a metal moments that are too large, or that the real one lacks, and can choose the wrong order."], "caution": "Some of these results are doubtful; see the notes after them.", "structure": {"cell": {"a": 6.269, "b": 10.863, "c": 6.285, "beta": 109.4}, "sites": [["La", "4g", 0, 0.1668, 0], ["Ce", "2c", 0, 0, 0.5], ["Ce", "4h", 0, 0.3349, 0.5], ["Pu", "2b", 0, 0.5, 0], ["N", "4i", 0.2702, 0, 0.2631], ["N", "8j", 0.245, 0.3422, 0.2607]], "relaxed_in": "r²SCAN", "starting_structure": "a calculated one from the Alexandria database"}, "values": {"band_gap_eV": 0.0}, "ground_state": {"method": "r²SCAN", "program": "dft", "energy_above_hull_meV_per_atom": 16, "band_gap_eV": 0.0, "band_gap_with_spin_orbit_eV": 0.0, "magnetic_order": "antiferromagnetic", "kind_of_order_is_decided_in_this_method": false}, "notes_on_the_results": {"notes": ["The moments change markedly in HSE06: one on Ce is 0.80 μB and has turned over, against 0.47 μB in r²SCAN.", "The remaining notes are on the crystal's structure and ground state.", "The magnetic order is undecided, since the lowest states are too close to rank with confidence."]}, "run_times": {"this_property": ["HSE06 single point with band energies (24 atoms, 45 k-points, bands at 11 k-points, spin-polarised): 2.8 h on 32 vCPUs (Intel Xeon).", "PBEsol+U single point, 3 runs (24 atoms, 9 k-points, spin-polarised): 1.7 to 8.1 min each on 4 vCPUs (Intel Xeon), summing to 12 min.", "PBEsol+U search for the lowest filling of the orbitals (24 atoms, 9 k-points, spin-polarised, light settings): 17 min on 4 vCPUs (Intel Xeon).", "HSE06 single point with band energies, with its SCF unconverged, 2 runs (24 atoms, 45 k-points, bands at 11 k-points, spin-polarised): 9.2 to 19 min each on 32 vCPUs (Intel Xeon).", "Together these used 107 vCPU-hours."]}}